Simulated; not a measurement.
{"formula": "TmCoC2", "space_group": "Amm2", "property": "relaxed structure and formation energy", "method": {"name": "r²SCAN", "program": "our DFT code", "known_error": "On compounds of trivalent lanthanides with 4f in the core in our tests, it missed measured volumes by 1.5% and five formation enthalpies by 0.1 eV per atom on average. Its competing phases and elements may have used one too. Put on one zero, their energies agreed within 0.13 meV per atom in nine of ten, but about one magnetic run in fifty ended in another state."}, "notes": ["A learned potential took the relaxation's first steps, and DFT finished it. No distortion of lower symmetry was looked for, except any that an order of spins or orbitals brings, so the crystal may be unstable against one.", "The hull is built from a list of measured and predicted phases of these elements, in the same method. Most of those were relaxed by a learned potential and then loosely by DFT, which in a few left the potential's cell as it was.", "The states at the Fermi level are averaged over about 0.1 eV.", "Tm is calculated as trivalent, with its 4f electrons held in the core, so their moment and levels are left out. Its PAW file is pslibrary's, regenerated with an added f projector that was set by agreement with VASP."], "structure": {"cell": {"a": 3.467, "b": 4.45, "c": 5.921}, "sites": [["Tm", "2a", 0, 0, 0], ["Co", "2b", 0.5, 0, 0.384], ["C", "4e", 0.5, 0.1546, 0.693]], "relaxed_in": "r²SCAN", "before_relaxation": {"source": "a calculated one from the Materials Project", "space_group": "Amm2", "cell": {"a": 3.463, "b": 4.455, "c": 5.928}, "sites": [["Tm", "2a", 0, 0, 0], ["Co", "2b", 0.5, 0, 0.3836], ["C", "4e", 0.5, 0.1545, 0.6931]]}}, "values": {"formation_energy_eV_per_atom": -0.42, "energy_above_hull_meV_per_atom": 0, "band_gap_eV": 0.0, "states_at_fermi_level_per_eV_per_atom": 0.36, "unenhanced_sommerfeld_coefficient_mJ_per_K2_per_mol_of_atoms": 0.84, "density_g_per_cm3": 9.16, "volume_Å3_per_atom": 11.42, "magnetic_order_without_4f_moments": "none", "dimensions_of_bonding": 3, "is_polar": true, "nearest_neighbours_Å": {"C–C": 1.38, "Co–C": 1.91, "Tm–C": 2.58}, "neighbours": {"Tm": "8 C (4 at 2.58 and 4 at 2.60 Å) and 6 Co (2 at 2.86 and 4 at 2.90 Å)", "Co": "4 C (2 at 1.91 and 2 at 1.95 Å) and 6 Tm (2 at 2.86 and 4 at 2.90 Å)", "C": "1 C at 1.38 Å, 2 Co at 1.91 and 1.95 Å and 4 Tm (2 at 2.58 and 2 at 2.60 Å)"}, "shortest_distances_of_other_pairs_Å": {"Tm–Tm": 3.47, "Co–Co": 3.47}, "lowest_mixture_of_other_formulas": [{"formula": "Tm2CoC4", "space_group": "Ibam", "share_of_atoms": 0.875, "formation_energy_eV_per_atom": -0.409, "structure_is_by_analogy": true}, {"formula": "Co", "share_of_atoms": 0.125}], "energy_above_that_mixture_meV_per_atom": -62}, "notes_on_the_results": {"notes": ["The formation energy is relative to hcp Tm (with weak ferromagnetic 5d moments in r²SCAN; another order or stacking of that metal may lie slightly lower), ferromagnetic fcc Co (lower in r²SCAN than its usual form) and graphite.", "Another structure of this formula, one built by analogy with a form of CeCoC₂, in space group Cc, lies 6 meV per atom above the crystal.", "The relaxed crystal is itself among the listed phases, one from the Materials Project, and the Materials Project or the COD lists a sample in its space group.", "Formation energies here have false steps from one lanthanide to the next. The energy above the hull mostly cancels these steps. r²SCAN puts the magnetic metals Cr, Fe and Co too low in energy beside many of their compounds, so one that has been made can seem unstable, most of all where that element is among its competing phases. In our tests, the formation energies of CoSb, Co₂P, Zr₂Co, HfCo₂, FeGe, FeSi and Cr₃Si lay about 0.1 to 0.2 eV per atom above measured ones, but those of Pt's alloys with Cr or Fe (CrPt₃, FePt, FePt₃ and Fe₃Pt) lay about as far below. These calculations overstate the lanthanides' contraction. In our r²SCAN tests against measured cells, insulators' volumes were typically 2% too large with Pr or Nd and 1 to 2% too small with Dy to Tm, against 0.5% too large with Y, La or Lu.", "No lower state came from starting with parallel or opposed spins."]}, "run_times": {"relaxation_and_ground_state": ["The learned potential PET-OMat, first guess at the structure, which DFT may not use (4 atoms): 9 s on 4 vCPUs (AMD EPYC).", "Our DFT code, r²SCAN single point, 11 runs: from 7 s (4 atoms, 640 k-points, light settings) to 27 s (8 atoms, 320 k-points, spin-polarised, light settings) on 4 vCPUs (AMD EPYC), summing to 2.4 min.", "Our DFT code, r²SCAN relaxation (4 atoms, 900 k-points, 6 steps): 11 s on 4 vCPUs (AMD EPYC).", "Our DFT code, r²SCAN relaxation (4 atoms, 4,500 k-points, 7 steps): 17 s on 16 vCPUs (AMD EPYC).", "Our DFT code, r²SCAN single point with band energies (4 atoms, 972 k-points, bands at 726 k-points): 18 s on 4 vCPUs (AMD EPYC).", "Together these used 17 vCPU-minutes."]}}